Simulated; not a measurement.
{"formula": "KPbBiSe3", "space_group": "P2_1/m", "property": "Bader charges", "method": {"name": "r²SCAN+rVV10, with Bader's analysis of the density", "program": "our DFT code", "known_error": "In our tests on over 100 crystals, our DFT code's and VASP's mean charges of an element differed by 0.01 e in the median, and by about 0.3 e at most, in perchlorates, where our DFT code's match a calculation with all the electrons."}, "notes": ["A Bader charge is not an oxidation state: in a salt it's usually smaller, and in an alloy it also counts how the atoms share the space.", "Our own script averages the atoms' charges, and gives any maximum of the density on a bond between two like atoms of a non-metal or metalloid to those atoms.", "The values leave out spin–orbit coupling.", "The remaining notes are on the crystal's structure and ground state.", "The ground state's two gaps alone don't show whether spin–orbit coupling has inverted the bands.", "Without spin–orbit coupling, the gap in r²SCAN+rVV10 of a compound of Pb, Bi or Po can be far wider than the real one, as it is in PbTe and Bi₂Te₃.", "With spin–orbit coupling a gap in r²SCAN+rVV10 is usually too narrow, unless the bands are inverted, so it needn't be nearer the real one than the gap without."], "structure": {"cell": {"a": 7.968, "b": 4.275, "c": 10.51, "beta": 92.93}, "sites": [["K", "2e", 0.0828, 0.25, 0.1685], ["Pb", "2e", 0.7491, 0.25, 0.4943], ["Bi", "2e", 0.4171, 0.25, 0.8331], ["Se", "2e", 0.113, 0.25, 0.6605], ["Se", "2e", 0.4417, 0.25, 0.326], ["Se", "2e", 0.7193, 0.25, 0.0082]], "relaxed_in": "r²SCAN+rVV10", "starting_structure": "a calculated one from the Alexandria database"}, "values": {"mean_charges_e": {"K": 0.79, "Pb": 0.93, "Bi": 1.18, "Se": -0.97}, "mean_basin_volumes_Å3": {"K": 21.1, "Pb": 27.1, "Bi": 24.0, "Se": 35.5}}, "ground_state": {"method": "r²SCAN+rVV10", "program": "our DFT code", "energy_above_hull_meV_per_atom": 8, "magnetic_order": "none"}, "run_times": {"this_property": ["Our DFT code, r²SCAN+rVV10 single point with Bader charges (12 atoms, 120 k-points): 9 s on 16 vCPUs (AMD EPYC)."]}}